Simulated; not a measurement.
{"material": "amorphous Zn₅₄Hf₁₉In₁₆Ge₁₁ oxide", "family": "amorphous oxide semiconductors", "design": {"base": "Zn", "second": "In", "second_percent": 16, "third": "Ge", "third_percent": 11, "fourth": "Hf", "fourth_percent": 19}, "nominal_atomic_percent": {"Ge": 4.62, "Hf": 7.98, "In": 6.72, "O": 57.98, "Zn": 22.69}, "method": "One cell of this glass, which learned potentials quenched from the melt and DFT then relaxed. One cell's values scatter about the glass's. Springs kept the hot anions from pairing. So fast a quench leaves more disorder than a real glass has, and the composition may really crystallise or unmix. VASP then calculated the cells in r²SCAN+rVV10 at one k-point, without spin. A cell counts as relaxed if no force is over 0.15 eV/Å. A learned potential proposes how the ions follow a strain or a field, and directions in which it slides are pinned. That can leave one cell's modulus a fifth too high. The moduli are Voigt's averages, an upper bound. Neighbours are counted within 1.32 times the cation's usual distance to its three nearest anions, and their means are over the cations. The mean bond length averages each kind of bond's median. The formation energy is from the elements' crystals and molecules, whose runs had their own cutoff and k-meshes, with no correction. The electrons' responses are plain r²SCAN's. ε∞ is from our DFT code, by perturbation theory on a 3×3×3 mesh, with the cells as VASP had relaxed them. The ions' part of κ is VASP's, with Born charges from a finite field at one k-point. The spectrum is VASP's, of independent electrons on a 3×3×3 mesh, with the empty bands raised by HSE06's shift. Tauc's line is fitted where α is 30,000 to 200,000 per cm, and no gap is given where it ends well below the cells' lowest transitions. The index is at 633 nm, from our DFT code's ε∞, with that spectrum's dispersion.", "check_against_measurements": {"summary": "Against measurements on dense films and bulk glasses of oxides and oxynitrides, this method's mean error, and its root-mean-square error in a change, were: density 1% low and 5% (45 cases); Young's modulus 18% low and 21% (29 cases); index 1% high and 3% (34 cases); dielectric constant κ 3% low and 37% (76 cases); Tauc gap 13% low and 23% (31 cases, and 1 with no value). Over amorphous materials of all sorts, they were 1% high and 2% for 50 bond lengths, and 1% high and 13% for 53 coordination numbers. No formation energy or thermal conductivity was compared. Those cases had ε∞ from VASP's finite field at one k-point, so the index and κ with our DFT code's ε∞ haven't been compared with measurements.", "properties": {"density": {"bar": "met", "least_change_taken_as_resolved": "12%"}, "Young's modulus": {"bar": "missed, with an error in a change of 21% (23% among films), against a bar of 11% and 64% for predicting no change", "least_change_taken_as_resolved": "26%"}, "refractive index": {"bar": "missed, with an error in a change of 4.1% among films, against a bar of 3.5% and 19% for predicting no change", "least_change_taken_as_resolved": "7%"}, "dielectric constant κ": {"bar": "missed, with an error in a change of 37% (45% among films), against a bar of 15% and 90% for predicting no change", "least_change_taken_as_resolved": "57%"}, "mean bond length": {"bar": "missed, with an error in a change of 2.7% among films, against a bar of 2% and 22% for predicting no change", "least_change_taken_as_resolved": "4%"}, "mean coordination number": {"bar": "missed, with an error in a change of 13% (15% among films), against a bar of 10% and 69% for predicting no change", "least_change_taken_as_resolved": "17%"}}}, "atoms_in_the_cell": {"Ge": 4, "Hf": 8, "In": 8, "O": 59, "Zn": 23}, "density_g_per_cm3": 6.519, "youngs_modulus_gpa": 93.352, "mean_coordination": 4.814, "mean_bond_length_angstrom": 2.027, "formation_energy_ev_per_atom": -2.107, "static_dielectric_constant": 15.004, "refractive_index": 2.055, "bulk_modulus_gpa": 87.201, "shear_modulus_gpa": 35.318, "electronic_dielectric_constant": 4.058, "hse06_gap_between_levels_at_gamma_ev": 2.994, "failures": [], "structure_from_the_learned_potential": {"cubic_cell_side_angstrom": 10.925, "positions_angstrom": {"Ge": [[0.168, 9.845, 3.195], [9.312, 2.242, 10.297], [1.348, 6.253, 7.309], [9.109, 9.019, 1.183]], "Hf": [[4.392, 6.071, 7.485], [8.063, 2.203, 5.42], [10.793, 2.317, 2.405], [9.048, 7.366, 8.675], [8.057, 10.178, 9.2], [4.294, 5.616, 3.72], [7.76, 4.177, 8.011], [1.425, 5.321, 1.733]], "In": [[8.599, 9.918, 5.846], [0.989, 0.699, 10.065], [3.108, 2.368, 1.715], [0.405, 1.2, 6.691], [3.705, 8.432, 2.067], [0.912, 8.054, 10.784], [2.679, 8.847, 5.245], [5.745, 2.094, 10.75]], "O": [[4.913, 6.554, 1.716], [9.203, 2.666, 3.725], [4.535, 10.001, 5.533], [7.014, 2.424, 7.18], [8.389, 6.118, 7.189], [8.966, 5.885, 4.371], [7.82, 3.012, 9.777], [5.385, 9.611, 2.818], [3.821, 1.299, 0.034], [5.534, 7.44, 6.75], [9.133, 3.607, 6.645], [8.363, 7.631, 2.008], [4.347, 3.945, 2.581], [7.228, 8.278, 9.222], [9.218, 2.018, 1.087], [4.411, 10.384, 8.323], [6.535, 3.257, 4.607], [2.555, 4.255, 0.444], [7.351, 4.632, 1.874], [1.642, 2.587, 5.692], [9.707, 8.498, 10.4], [10.889, 8.729, 1.718], [1.518, 3.364, 2.9], [7.095, 10.447, 7.347], [5.398, 4.082, 10.502], [7.815, 9.974, 0.39], [1.947, 9.42, 3.342], [3.951, 7.663, 4.094], [9.479, 0.83, 6.134], [7.276, 0.526, 4.483], [0.118, 6.896, 8.329], [0.44, 0.692, 3.543], [4.27, 2.092, 7.091], [10.422, 4.493, 1.834], [3.748, 1.268, 3.412], [2.306, 4.927, 8.155], [6.176, 6.186, 4.134], [0.493, 5.988, 10.817], [0.721, 5.486, 5.898], [2.651, 7.357, 6.873], [9.277, 9.139, 7.774], [3.881, 4.883, 5.65], [2.229, 5.766, 3.488], [10.49, 3.478, 9.866], [5.948, 4.793, 7.481], [9.724, 0.688, 9.541], [1.479, 1.732, 8.368], [8.364, 5.609, 9.75], [1.838, 10.689, 6.018], [4.409, 6.555, 9.424], [1.809, 9.77, 10.083], [9.341, 10.367, 2.446], [1.09, 1.627, 0.927], [2.338, 7.163, 1.121], [6.607, 0.591, 9.673], [6.378, 1.47, 1.767], [4.709, 9.209, 0.262], [7.563, 8.395, 4.975], [10.33, 9.031, 4.592]], "Zn": [[8.842, 4.534, 3.078], [4.178, 5.477, 0.209], [6.13, 3.238, 2.725], [6.089, 10.31, 1.19], [5.509, 7.988, 9.971], [9.751, 5.063, 0.069], [2.203, 1.025, 4.41], [2.629, 3.064, 7.374], [9.79, 5.228, 5.91], [1.337, 4.377, 9.816], [5.257, 3.398, 6.029], [5.845, 1.032, 7.906], [3.478, 0.304, 6.88], [9.102, 7.704, 3.852], [5.296, 0.296, 4.013], [5.545, 9.282, 7.164], [3.694, 10.444, 10.087], [5.719, 8.51, 4.414], [1.837, 4.278, 4.754], [6.784, 6.531, 2.284], [7.087, 4.752, 0.008], [7.182, 6.565, 5.715], [8.056, 0.879, 2.59]]}}, "structure_relaxed_by_dft": {"cubic_cell_side_angstrom": 10.9, "positions_angstrom": {"Ge": [[0.174, 9.826, 3.18], [9.277, 2.231, 10.279], [1.357, 6.25, 7.305], [9.1, 8.992, 1.171]], "Hf": [[4.39, 6.058, 7.466], [8.05, 2.182, 5.415], [10.767, 2.324, 2.409], [9.023, 7.336, 8.65], [8.053, 10.148, 9.183], [4.279, 5.614, 3.711], [7.756, 4.154, 7.999], [1.406, 5.321, 1.734]], "In": [[8.584, 9.875, 5.824], [0.986, 0.711, 10.047], [3.102, 2.377, 1.704], [0.391, 1.222, 6.685], [3.69, 8.417, 2.065], [0.916, 8.027, 10.716], [2.664, 8.835, 5.233], [5.74, 2.092, 10.717]], "O": [[4.901, 6.544, 1.716], [9.178, 2.654, 3.722], [4.516, 9.99, 5.52], [7.003, 2.421, 7.174], [8.39, 6.074, 7.168], [8.966, 5.858, 4.364], [7.778, 3.008, 9.775], [5.377, 9.588, 2.818], [3.808, 1.31, 0.02], [5.539, 7.417, 6.722], [9.153, 3.555, 6.652], [8.37, 7.583, 1.984], [4.331, 3.942, 2.577], [7.215, 8.241, 9.201], [9.198, 1.984, 1.096], [4.402, 10.362, 8.3], [6.534, 3.26, 4.602], [2.529, 4.237, 0.447], [7.326, 4.622, 1.847], [1.631, 2.59, 5.685], [9.68, 8.495, 10.35], [10.884, 8.717, 1.688], [1.513, 3.379, 2.899], [7.088, 10.419, 7.329], [5.342, 4.069, 10.464], [7.797, 9.945, 0.387], [1.96, 9.415, 3.317], [3.943, 7.65, 4.098], [9.458, 0.81, 6.106], [7.256, 0.513, 4.477], [0.144, 6.907, 8.342], [0.432, 0.7, 3.541], [4.262, 2.09, 7.081], [10.386, 4.475, 1.832], [3.741, 1.275, 3.398], [2.305, 4.92, 8.154], [6.166, 6.156, 4.126], [0.466, 5.974, 10.81], [0.733, 5.487, 5.887], [2.664, 7.351, 6.864], [9.255, 9.102, 7.742], [3.863, 4.871, 5.646], [2.225, 5.786, 3.479], [10.443, 3.48, 9.836], [5.943, 4.782, 7.473], [9.702, 0.681, 9.508], [1.471, 1.754, 8.36], [8.327, 5.595, 9.724], [1.813, 10.667, 6.015], [4.383, 6.551, 9.402], [1.802, 9.759, 10.054], [9.313, 10.323, 2.461], [1.087, 1.634, 0.931], [2.34, 7.139, 1.097], [6.598, 0.577, 9.657], [6.36, 1.462, 1.762], [4.69, 9.198, 0.273], [7.563, 8.357, 4.941], [10.34, 8.991, 4.588]], "Zn": [[8.798, 4.517, 3.068], [4.133, 5.483, 0.203], [6.117, 3.229, 2.723], [6.078, 10.291, 1.193], [5.498, 7.977, 9.962], [9.697, 5.054, 0.084], [2.201, 1.021, 4.403], [2.627, 3.073, 7.365], [9.786, 5.183, 5.897], [1.318, 4.356, 9.802], [5.244, 3.39, 6.013], [5.831, 1.023, 7.886], [3.459, 0.31, 6.862], [9.117, 7.668, 3.829], [5.288, 0.304, 4.001], [5.535, 9.255, 7.151], [3.689, 10.425, 10.062], [5.715, 8.49, 4.417], [1.842, 4.277, 4.742], [6.771, 6.533, 2.28], [7.013, 4.781, 10.891], [7.189, 6.532, 5.693], [8.044, 0.881, 2.593]]}}, "run_times": ["r²SCAN response to a field in our DFT code, 4 runs (98 to 102 atoms): 32 to 39 s each on one H100."]}